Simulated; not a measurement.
{"formula": "Tl3Ce3InS8", "space_group": "R-3m", "property": "Bader charges", "method": {"name": "r²SCAN+rVV10, with Bader's analysis of the density", "program": "our DFT code", "known_error": "In our tests on over 100 crystals, our DFT code's and VASP's mean charges of an element differed by 0.01 e in the median, and by about 0.3 e at most, in perchlorates, where our DFT code's match a calculation with all the electrons."}, "notes": ["Sites are numbered by element in the order of the structure's list, and are given only where an element's atoms differ by 0.05 e or more.", "A Bader charge is not an oxidation state: in a salt it's usually smaller, and in an alloy it also counts how the atoms share the space.", "Our own script averages the atoms' charges, and gives any maximum of the density on a bond between two like atoms of a non-metal or metalloid to those atoms.", "Electrons between the atoms, as in an electride, count as an atom's unless the density has a maximum there.", "The values leave out spin–orbit coupling.", "The remaining notes are on the crystal's structure and ground state.", "r²SCAN leaves the 4f electron of trivalent Ce at the Fermi level, which can make an insulator a metal. A partly filled 4f shell has several states in r²SCAN, and a calculation can end in one that is up to 0.1 eV per atom above the lowest.", "r²SCAN+rVV10 can give a metal moments that are too large, or that the real one lacks, and can choose the wrong order."], "caution": "The crystal's structure or ground state is in some doubt; see the notes after the results.", "structure": {"cell": {"a": 8.117, "c": 22.392}, "sites": [["Tl", "9d", 0.5, 0, 0.5], ["Ce", "9e", 0.5, 0, 0], ["In", "3a", 0, 0, 0], ["S", "6c", 0, 0, 0.265], ["S", "18h", 0.1599, 0.8401, 0.0658]], "relaxed_in": "r²SCAN+rVV10", "starting_structure": "a calculated one from the Alexandria database"}, "values": {"mean_charges_e": {"Tl": 0.63, "Ce": 1.93, "In": 1.44, "S": -1.14}, "charges_of_unlike_sites_e": {"S1": -1.18, "S2": -1.13}, "mean_basin_volumes_Å3": {"Tl": 31.4, "Ce": 19.6, "In": 15.8, "S": 30.8}}, "ground_state": {"method": "r²SCAN+rVV10", "program": "our DFT code", "energy_above_hull_meV_per_atom": 72, "magnetic_order": "ferrimagnetic", "kind_of_order_is_decided_in_this_method": false}, "notes_on_the_results": {"notes": ["The basins leave out 2% of the cell, where the density is under 0.001 electrons per bohr³.", "The remaining notes are on the crystal's structure and ground state.", "The magnetic order is undecided, since the lowest states are too close to rank with confidence.", "The magnetic order is in doubt, since the runs that ranked the orders may have filled the orbitals differently.", "The ground state's Fermi level lies less than 0.1 eV above a gap of about 0.7 eV, with 2 electrons between them for every 15 atoms, and less than 0.1 eV below a gap of about 0.6 eV, with 1 hole between them for every 15 atoms."]}, "run_times": {"this_property": ["Our DFT code, r²SCAN+rVV10 single point with Bader charges (15 atoms, 6×6×6 k-mesh, spin-polarised): 11 min on 16 vCPUs (Intel Xeon)."]}}